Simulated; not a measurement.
{"film": "amorphous Ga₂O₃", "defect": "one H in an oxygen vacancy", "method": "Plane-wave PAW DFT in VASP 6.6.1, with the potentials In_d, Ga_d_GW, Zn, O and H, at 450 eV, in a periodic amorphous cell of about 72 metal atoms, made self-consistent at the one k-point (¼, ¼, ¼). Each run begins with a rough one in PBEsol, which in a charged cell gives a BRMIX warning, as it starts from neutral atoms. Every run is a single point at a structure that r²SCAN relaxed in our DFT code, in a cell that a learned potential had quenched. A defect's structure is a minimum from a search about one site. It needn't be the lowest there, nor its charge the stable one. The cell has one defect for about 100 O, and a uniform background cancels any charge. Its O are matched to the perfect film's by the least movement, which also names any vacant site, and a distance from the defect is from the nearest of that site and its H. r²SCAN and LAK are meta-GGAs, and HSE06 is a screened hybrid. A quadrupole coupling, as NMR sees it, is C_Q = eQV_zz/h, where V_zz is the largest principal value in size of the electric field gradient at the nucleus, with the atoms at rest and no spin. η is that tensor's asymmetry, from 0 to 1, and near 1 the sign of C_Q means little. Q is 2.85783 for ²H, −25.58 for ¹⁷O, 772 for ¹¹⁵In, 107 for ⁷¹Ga and 122 for ⁶⁷Zn, in mb (Pyykkö, Mol. Phys. 116, 1328, 2018), the last good to 8%. The cores are frozen, so their polarisation is left out. The atoms described are any H, any hydroxyl's O, the nearest metal to any H on metal and, where electrons are trapped, the nearby metal or pair of metals whose spheres gain most s electrons in r²SCAN. Beside an H, those must also match the metals that hold the electrons in our DFT code. If that leaves no O or no metal, the most changed one is added, which is that within 4 Å whose 1s level the defect moves most, up or down. In, Ga and Zn count as bonded to O within 2.65, 2.35 and 2.5 Å, and to H within 2.45, 2.2 and 2.25, and H to O within 1.3.", "film's_making": "The film is modelled by 8 cubic, periodic and stoichiometric cells of 180 atoms, with no surface and no hydrogen of their own. A learned potential cooled each from a melt, at 10 K/ps from 1,900 to 700 K, at no pressure. r²SCAN relaxed the cells to zero pressure, though a cube keeps a shear stress of about 1 GPa, and aged them: it put a vacancy (neutral, and +2) or a proton at each O, or a hydride beside each metal atom, relaxed, undid that and relaxed again, and kept any form that was over 0.04 eV lower with no O–O or metal–metal bond. A wider search can still find lower ones. A sputtered or ALD film isn't made so, and its structure may differ.", "known_errors": "Against PySCF's r²SCAN with all electrons in 11 small molecules, the gradients at In, Ga and Zn were on average 10 to 12% too small with the usual potentials, and 2 to 4% with semicore ones, which free the next s and p shells. With either they were about 4% too small at O, and 3% too large at H. In four cells of amorphous InGaZnO₄, semicore potentials raised In's by 10%, Ga's by 9% and Zn's by 4%. No value here is corrected for that. In five defects' cells with the usual potentials, a cutoff of 600 eV or four k-points moved an element's in r²SCAN by under 1% on average. No larger cell was tried, and no second code has repeated a film.", "lab_check": "Against seven measured couplings of Zn, Ga and O in crystalline oxides and hydroxides, r²SCAN's median miss was 20%, which misses our bar of 15%, LAK's 20% and HSE06's 18%. r²SCAN's were 20 to 26% too small at three Ga, 43% at the one Zn, and up to 17% too large at three O. With semicore potentials, which we tried afterwards, its median miss was 18%. We found none at In or H, or in a film.", "series": "Quadrupole couplings: single H atoms in oxygen vacancies in amorphous Ga₂O₃", "cell": {"name": "cell 6, site 126", "atoms_with_no_defect": "Ga72 O108", "side_Å": 12.91, "film's_density_g/cm³": 5.26}, "charge": "−1", "hydrogen_is": "H on metal", "metals_about_the_vacant_site_in_the_perfect_film": "Ga3", "atoms_within_4_Å_of_the_defect_or_described_below,_by_their_numbers_in_this_cell,_xyz_in_Å": "the vacant site: -1.58 -0.43 -0.63; H 179: 0.00 0.00 0.00; Ga 49: -1.70 -0.94 0.70; Ga 45: -0.15 0.93 -1.25; Ga 52: -1.98 -1.65 -1.67; O 118: -0.77 -0.54 -2.56; O 136: -1.11 0.33 2.05; O 123: 1.81 0.88 -1.42; O 122: -1.10 2.30 0.02; O 168: -3.89 -1.63 -1.65; Ga 1: 2.65 0.91 0.26; O 78: -3.62 -0.81 1.30; O 131: 2.73 -1.05 0.56; O 133: -1.02 -2.58 1.39; O 124: -1.06 -3.32 -1.50; Ga 60: -4.65 -0.69 -0.22; Ga 28: -1.63 2.11 1.76; O 138: 1.69 -2.15 -1.73; O 148: -4.52 1.02 -0.95; O 163: -0.58 1.98 -2.68; O 107: 2.48 0.87 2.15; Ga 41: 2.39 -0.57 -2.40; O 140: 2.16 2.75 0.56; Ga 30: -1.55 -4.01 0.26; Ga 22: -0.78 0.05 -4.29; Ga 13: 2.70 -2.65 -0.25; O 151: -2.39 -2.68 -3.76; Ga 15: 3.04 -0.95 2.42; O 103: -3.48 -3.85 0.20", "about_this_form": ["Its H is bonded as at charge +1, and metals nearby trap the two further electrons. Except in Ga-rich films with no In, such forms nearly always lie over their site's form at +1 in HSE06, even with the Fermi level at the conduction edge."], "nuclei": [{"nucleus": "²H of atom 179", "is": "an H on metal", "neighbours_(and_how_many_O_each_metal_has)": "Ga at 1.57 Å (4 O), Ga at 2.07 Å (3 O); nearest O at 2.36 and 2.46 Å", "C_Q_MHz": {"r²SCAN": 0.072, "LAK": 0.075, "HSE06": 0.073}, "η": {"r²SCAN": 0.22, "LAK": 0.22, "HSE06": 0.23}}, {"nucleus": "¹⁷O of atom 151", "is": "the most changed O within 4 Å", "neighbours_(and_how_many_O_each_metal_has)": "Ga at 1.83 Å (4 O), Ga at 1.85 Å (4 O)", "from_the_defect_Å": 3.94, "in_the_perfect_film": "Ga at 1.86 Å (4 O), Ga at 1.88 Å (4 O), Ga at 2.02 Å (5 O)", "moved_from_there_Å": 0.07, "in_the_perfect_film_in_r²SCAN": {"C_Q_MHz": 5.17, "η": 0.37}, "C_Q_MHz": {"r²SCAN": 4.61, "LAK": 4.33, "HSE06": 4.72}, "η": {"r²SCAN": 0.62, "LAK": 0.65, "HSE06": 0.61}}, {"nucleus": "⁷¹Ga of atom 45", "is": "the nearest metal to an H on metal", "neighbours": "O at 1.82, 1.97, 2.06 and 2.09 Å; H at 1.57 Å; nearest metal Ga at 3.12 Å", "from_the_defect_Å": 1.57, "in_the_perfect_film": "O at 1.82, 1.86, 1.92, 2.02 and 2.15 Å; nearest metal Ga at 3.06 Å", "moved_from_there_Å": 0.34, "in_the_perfect_film_in_r²SCAN": {"C_Q_MHz": -21.5, "η": 0.68}, "C_Q_MHz": {"r²SCAN": -47.2, "LAK": -47.4, "HSE06": -48.8}, "η": {"r²SCAN": 0.21, "LAK": 0.2, "HSE06": 0.2}}, {"nucleus": "⁷¹Ga of atom 49", "is": "a metal with a share of the trapped electrons", "neighbours": "O at 1.90, 1.94 and 2.01 Å; H at 2.07 Å; nearest metal Ga at 2.49 Å", "from_the_defect_Å": 1.44, "in_the_perfect_film": "O at 1.79, 1.82, 1.85 and 1.89 Å; nearest metal Ga at 3.03 Å", "moved_from_there_Å": 0.4, "s_electrons_gained_in_r²SCAN": 0.12, "in_the_perfect_film_in_r²SCAN": {"C_Q_MHz": 11.8, "η": 0.6}, "C_Q_MHz": {"r²SCAN": -26.5, "LAK": -28.3, "HSE06": -28.0}, "η": {"r²SCAN": 0.46, "LAK": 0.43, "HSE06": 0.45}}, {"nucleus": "⁷¹Ga of atom 52", "is": "a metal with a share of the trapped electrons", "neighbours": "O at 1.87, 1.91 and 1.91 Å; nearest metal Ga at 2.49 Å", "from_the_defect_Å": 1.65, "in_the_perfect_film": "O at 1.86, 1.88, 1.90, 1.98 and 2.02 Å; nearest metal Ga at 3.05 Å", "moved_from_there_Å": 0.44, "s_electrons_gained_in_r²SCAN": 0.1, "in_the_perfect_film_in_r²SCAN": {"C_Q_MHz": -11.8, "η": 0.72}, "C_Q_MHz": {"r²SCAN": -11.5, "LAK": -11.8, "HSE06": -11.8}, "η": {"r²SCAN": 0.26, "LAK": 0.31, "HSE06": 0.32}}], "other_atoms_within_4_Å": {"columns": "the atom (and its neighbours), its distance from the defect in Å, C_Q in MHz in the perfect film in r²SCAN, the same here in r²SCAN, LAK and HSE06, and η here in r²SCAN", "rows": ["O 118 (Ga3) 2.09 3.57 4.55 4.23 4.76 0.88", "O 136 (Ga3) 2.36 4.57 5.48 5.14 5.62 0.23", "O 123 (Ga3) 2.46 6.31 4.80 4.54 4.95 0.28", "O 122 (Ga3) 2.55 5.92 5.15 4.72 5.39 0.37", "O 168 (Ga3) 2.79 6.30 6.18 5.80 6.34 0.11", "Ga 1 (5 O) 2.81 22.3 20.2 20.3 20.8 0.82", "O 78 (Ga3) 2.83 5.72 5.05 4.77 5.20 0.46", "O 131 (Ga3) 2.98 4.81 5.11 4.73 5.31 0.64", "O 133 (Ga3) 3.01 4.64 4.20 3.89 4.36 0.19", "O 124 (Ga3) 3.06 6.06 5.29 4.98 5.49 0.83", "Ga 60 (4 O) 3.11 8.1 -10.3 -10.5 -10.9 0.70", "Ga 28 (4 O) 3.20 -21.7 -19.0 -19.2 -19.9 0.66", "O 138 (Ga3) 3.23 5.60 5.84 5.41 6.05 0.55", "O 148 (Ga3) 3.29 5.43 5.15 4.77 5.36 0.54", "O 163 (Ga2) 3.31 -4.63 -4.79 -4.48 -5.03 0.84", "O 107 (Ga3) 3.39 3.88 3.86 3.53 4.01 0.57", "Ga 41 (4 O) 3.43 8.2 9.7 9.6 10.0 0.70", "O 140 (Ga3) 3.54 5.70 5.32 4.97 5.44 0.79", "Ga 30 (5 O) 3.69 19.0 -18.7 -18.8 -19.4 0.96", "Ga 22 (4 O) 3.77 -18.9 -20.0 -20.2 -20.6 0.11", "Ga 13 (4 O) 3.79 12.8 14.1 14.3 14.6 0.80", "Ga 15 (5 O) 4.00 -15.1 16.6 16.6 17.1 0.56", "O 103 (Ga3) 4.00 5.44 5.47 5.19 5.60 0.28"]}, "run_times": ["r²SCAN ground state, with core levels and field gradients, in VASP, 2 runs (180 atoms): 633 to 647 s each on 16 vCPUs (AMD EPYC).", "LAK ground state, with core levels and field gradients, in VASP (180 atoms): 494 s on 16 vCPUs (AMD EPYC).", "HSE06 ground state, with core levels and field gradients, in VASP (180 atoms): 3,059 s on 16 vCPUs (AMD EPYC)."]}